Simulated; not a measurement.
{"material": "amorphous SiO₂/largely crystalline HfO₂ with an oxide layer of W", "family": "dipole layers between amorphous silica and largely crystalline hafnia", "design": {"dopant": "W", "codopant": null, "share": 50}, "added_cations_1e14_per_cm2": {"W": 7.26}, "method": "Learned potentials made this structure. NEP89 quenched the two films, and PET-MAD relaxed them, and then, with every mass set to 25 u, melted the middle of the stack at 5000 K, held it at 3200 K for 4.5 ps, cooled it to 1400 K in 9 ps and then to 100 K, and relaxed it. r²SCAN at 500 eV (PAW, Γ point, dipole correction) then relaxed it for up to 12 steps, towards 0.12 eV/Å. Atoms tagged 0 stayed where the potentials put them, and those tagged 2 moved as one body. The undoped stacks' and crystalline oxides' values were calculated beforehand in the DFT code, with the same PAW files. A threshold shift is the vacuum step of a blank, which is the same stack with a layer of HfO₂, less this stack's.", "check_against_measurements": "This method missed its check: for six elements, differences between mean shifts were 0.32 V off, where 0.25 was allowed and predicting no change gives 0.44. That supports a large change's direction, and not its size. The other quantities are unchecked. No measured shift was compared for W.", "limits": "There is no silicon channel, gate metal or fixed charge, and the layer was put at the interface by hand. The potentials have no explicit long-range electrostatics. PET-MAD's energies favour large dipoles more than r²SCAN's do, so it probably exaggerates differences between layers. The slab's free faces can set its gap. The melt's height is fixed by an assumed volume for each oxide, which the added thickness mostly repeats.", "note": "This is one small glass. Its step scatters from glass to glass by 0.6 to 1.2 V, depending on the layer, so only the mean of many is a prediction. A state's shares are as the DFT code divides it among the atoms, and another division would give other shares.", "zero_of_the_shifts": "The blank only adds HfO₂ to HfO₂, which should shift nothing, yet its vacuum step lies 0.26 ± 0.05 V from that of the stack with no layer, for an unknown cause. So the zero of these shifts is unsure by about that much, and those from the blank were mostly more negative than the measured ones. This layer's mean shift is negative from the blank and positive from the stack with no layer, so the calculation doesn't show which way it moves a threshold.", "threshold_shift_of_all_cells_V": {"mean": -0.239, "standard_error": 0.08, "cells": 127, "mean_from_the_stack_with_no_layer": 0.022}, "r2SCAN": {"vacuum_step_hafnia_less_silica_eV": -1.095, "slab_gap_eV": 2.379, "highest_filled_state_shares": {"Si": 0.0, "O": 0.95, "Hf": 0.05, "W": 0.01}, "lowest_empty_state_shares": {"Si": 0.0, "O": 0.36, "Hf": 0.03, "W": 0.61}, "threshold_shift_V": -1.047, "largest_force_left_eV_per_angstrom": 0.314, "dopants": {"W": {"effective_coordination_number": 4.55, "oxygen_bond_angstrom": 1.834, "share_of_its_oxygens_on_Si": 0.24, "share_of_its_oxygens_on_Hf": 0.53}}, "Si_O_Si_bridges": 44, "oxygens_on_one_Si": 8, "O_O_bonds": 0}, "structure_from_the_learned_potentials": {"cell_angstrom": [10.5, 10.5, 31.0], "elements": "Si Si O O O Si O Si Si O O Si O O Si O O O O O O Si O O Si Si Si Si O O O Si O O O O Si O Si O O O O O Si O O O Si O O Si O Si O O Si O O O Si O Si O O O O O Si O Si O Hf O Hf O O O O O O O O O Hf Hf Hf Hf O O O O O O O Hf Hf Hf O O O O O Hf Hf O O O O Hf O Hf O O O Hf O Hf Hf O Hf O O Hf O O O O Hf Hf Hf O Hf O O O O O Hf O Hf O O O W O O O O O O O O O O W O O O W W O O O O W O W O W O O O O W O", "tags": "11010011101110000100101101000010011000100000001101111100010111110011101111111111112121212122211211222122222122221212212212121221212111212111122211111111111111111111111111111111", "positions_angstrom": [[9.072, 6.958, 11.901], [5.695, 7.534, 9.587], [6.332, 1.3, 5.279], [3.7, 3.924, 11.246], [5.314, 8.679, 8.486], [4.929, 1.329, 6.133], [5.615, 2.791, 12.591], [7.759, 4.439, 10.533], [1.671, 7.406, 12.24], [9.841, 3.925, 7.006], [6.186, 4.664, 10.79], [8.417, 1.601, 11.713], [1.183, 3.446, 11.484], [1.359, 10.039, 5.526], [8.41, 9.022, 7.473], [3.289, 8.158, 5.706], [5.456, 6.79, 6.502], [8.592, 5.787, 10.889], [3.045, 9.826, 7.719], [9.927, 9.384, 7.044], [4.438, 6.63, 10.08], [8.284, 3.799, 7.468], [1.784, 0.915, 10.516], [0.721, 8.282, 16.2], [10.483, 0.13, 6.171], [7.902, 5.621, 14.451], [7.74, 1.018, 6.053], [6.879, 6.454, 7.197], [4.402, 2.863, 6.213], [0.426, 1.409, 7.041], [2.384, 5.932, 12.263], [3.821, 6.833, 6.485], [3.861, 0.31, 5.442], [0.798, 2.692, 19.864], [3.898, 6.284, 15.208], [8.003, 7.577, 6.868], [0.567, 2.962, 7.432], [3.082, 6.84, 7.963], [0.736, 2.185, 10.517], [7.867, 2.301, 7.04], [8.279, 9.181, 9.065], [9.19, 0.723, 5.3], [6.716, 6.516, 8.816], [3.444, 5.372, 5.858], [4.472, 10.071, 8.492], [1.948, 3.514, 6.858], [8.145, 3.147, 11.392], [4.029, 10.264, 10.052], [2.856, 9.693, 6.088], [8.394, 6.629, 13.317], [9.956, 1.453, 11.211], [3.413, 5.796, 9.11], [6.38, 8.403, 10.764], [5.123, 5.35, 14.635], [8.104, 3.951, 9.06], [0.556, 2.949, 9.05], [3.469, 4.04, 6.808], [7.925, 6.505, 17.595], [7.447, 10.14, 6.835], [3.923, 0.96, 20.203], [5.143, 4.17, 11.92], [2.142, 8.66, 11.268], [2.255, 4.642, 11.283], [0.166, 6.965, 11.957], [3.98, 4.497, 8.313], [5.157, 0.792, 7.666], [2.049, 5.367, 9.842], [7.617, 0.357, 10.996], [2.742, 10.207, 11.05], [7.414, 4.981, 6.772], [7.752, 9.293, 10.587], [8.772, 8.501, 11.536], [7.543, 6.648, 21.559], [8.896, 0.064, 21.297], [7.268, 1.292, 21.548], [5.75, 8.026, 17.65], [5.99, 7.873, 22.126], [5.883, 0.051, 21.994], [0.133, 5.05, 21.301], [9.613, 8.732, 18.255], [7.936, 4.991, 20.684], [9.441, 2.588, 21.968], [2.442, 9.555, 25.712], [2.062, 0.089, 21.832], [2.44, 2.871, 24.187], [1.084, 6.628, 21.599], [5.939, 8.12, 24.193], [9.602, 9.047, 20.369], [4.19, 6.717, 23.707], [4.49, 8.772, 20.255], [9.441, 9.551, 25.717], [7.69, 9.239, 23.9], [2.439, 1.495, 25.659], [5.852, 2.819, 22.122], [2.832, 5.51, 21.582], [4.192, 0.206, 25.284], [3.967, 10.126, 21.789], [0.33, 1.678, 18.129], [2.44, 6.746, 25.662], [0.69, 9.238, 23.897], [0.693, 6.718, 23.706], [0.498, 0.006, 19.477], [0.69, 3.989, 23.894], [5.94, 2.872, 24.187], [7.691, 0.204, 25.285], [2.438, 4.304, 25.713], [7.688, 6.719, 23.706], [0.913, 7.881, 19.968], [4.189, 1.468, 23.703], [7.691, 5.455, 25.286], [0.693, 1.467, 23.701], [9.44, 2.871, 24.187], [6.492, 6.13, 15.065], [5.942, 4.3, 25.716], [9.474, 7.686, 21.945], [4.19, 5.455, 25.288], [7.692, 1.467, 23.702], [1.29, 8.974, 18.198], [0.691, 5.454, 25.285], [9.441, 6.742, 25.66], [0.915, 1.612, 21.553], [4.191, 3.989, 23.899], [2.698, 8.113, 22.115], [9.44, 8.121, 24.191], [5.32, 0.958, 14.414], [4.193, 9.241, 23.896], [9.44, 1.491, 25.655], [9.106, 5.57, 15.542], [2.441, 8.121, 24.19], [4.24, 3.872, 21.529], [0.691, 0.206, 25.283], [9.911, 5.137, 18.641], [4.288, 6.954, 21.46], [6.605, 1.783, 19.749], [5.94, 9.549, 25.721], [9.033, 2.206, 18.978], [9.441, 4.302, 25.714], [2.481, 2.812, 22.078], [7.371, 1.536, 17.932], [3.197, 9.636, 18.32], [9.475, 3.829, 20.328], [5.941, 1.489, 25.654], [7.691, 3.989, 23.897], [5.938, 6.74, 25.662], [9.124, 4.611, 17.139], [2.464, 2.029, 17.942], [2.587, 1.372, 15.016], [7.21, 10.021, 18.138], [10.266, 3.279, 16.784], [2.742, 7.423, 17.41], [3.249, 0.064, 12.562], [5.555, 5.424, 21.565], [7.167, 1.956, 15.828], [5.024, 5.365, 13.018], [5.296, 3.783, 15.05], [9.912, 9.815, 15.947], [5.234, 1.619, 17.509], [9.159, 0.748, 16.832], [7.84, 7.967, 19.879], [2.254, 7.176, 15.499], [4.031, 1.986, 18.758], [4.233, 3.612, 19.508], [7.666, 4.074, 13.991], [1.892, 7.86, 13.796], [8.395, 8.709, 16.096], [6.603, 2.498, 14.26], [1.349, 5.757, 15.536], [4.218, 8.083, 18.525], [4.09, 6.515, 19.385], [7.801, 8.247, 17.889], [7.919, 1.528, 13.277], [10.079, 10.212, 14.309], [0.955, 0.056, 16.916], [3.526, 9.222, 15.282], [3.664, 0.235, 14.359], [7.625, 3.782, 17.487]]}, "structure_after_r2SCAN": {"cell_angstrom": [10.5, 10.5, 31.0], "elements": "Si Si O O O Si O Si Si O O Si O O Si O O O O O O Si O O Si Si Si Si O O O Si O O O O Si O Si O O O O O Si O O O Si O O Si O Si O O Si O O O Si O Si O O O O O Si O Si O Hf O Hf O O O O O O O O O Hf Hf Hf Hf O O O O O O O Hf Hf Hf O O O O O Hf Hf O O O O Hf O Hf O O O Hf O Hf Hf O Hf O O Hf O O O O Hf Hf Hf O Hf O O O O O Hf O Hf O O O W O O O O O O O O O O W O O O W W O O O O W O W O W O O O O W O", "tags": "11010011101110000100101101000010011000100000001101111100010111110011101111111111112121212122211211222122222122221212212212121221212111212111122211111111111111111111111111111111", "positions_angstrom": [[9.259, 6.98, 11.91], [5.738, 7.563, 9.6], [6.332, 1.3, 5.279], [3.926, 4.024, 11.42], [5.314, 8.679, 8.486], [4.929, 1.329, 6.133], [5.887, 2.956, 12.804], [7.925, 4.486, 10.56], [1.864, 7.455, 12.448], [9.841, 3.925, 7.006], [6.399, 4.828, 10.964], [8.553, 1.63, 11.757], [1.381, 3.442, 11.497], [1.359, 10.039, 5.526], [8.41, 9.022, 7.473], [3.289, 8.158, 5.706], [5.456, 6.79, 6.502], [8.884, 5.778, 10.867], [3.045, 9.826, 7.719], [9.927, 9.384, 7.044], [4.484, 6.652, 10.085], [8.284, 3.799, 7.468], [1.905, 0.944, 10.571], [1.342, 8.787, 16.403], [10.483, 0.13, 6.171], [8.254, 5.751, 14.563], [7.74, 1.018, 6.053], [6.879, 6.454, 7.197], [4.402, 2.863, 6.213], [0.426, 1.409, 7.041], [2.508, 5.957, 12.364], [3.821, 6.833, 6.485], [3.861, 0.31, 5.442], [1.676, 3.202, 20.084], [4.236, 6.401, 15.422], [8.003, 7.577, 6.868], [0.567, 2.962, 7.432], [3.082, 6.84, 7.963], [0.85, 2.217, 10.533], [7.867, 2.301, 7.04], [8.279, 9.181, 9.065], [9.19, 0.723, 5.3], [6.716, 6.516, 8.816], [3.444, 5.372, 5.858], [4.472, 10.071, 8.492], [1.948, 3.514, 6.858], [8.278, 3.168, 11.394], [4.099, 10.279, 10.057], [2.856, 9.693, 6.088], [8.487, 6.662, 13.275], [10.084, 1.484, 11.24], [3.463, 5.816, 9.12], [6.438, 8.429, 10.776], [5.465, 5.477, 14.819], [8.104, 3.951, 9.06], [0.556, 2.949, 9.05], [3.469, 4.04, 6.808], [8.687, 7.066, 17.68], [7.447, 10.14, 6.835], [4.73, 1.497, 20.36], [5.372, 4.302, 12.106], [2.327, 8.749, 11.506], [2.443, 4.666, 11.38], [0.332, 7.112, 12.165], [3.98, 4.497, 8.313], [5.157, 0.792, 7.666], [2.166, 5.364, 9.938], [7.745, 0.361, 11.072], [2.892, 10.279, 11.145], [7.414, 4.981, 6.772], [7.824, 9.303, 10.607], [8.89, 8.485, 11.473], [8.405, 7.242, 21.863], [9.67, 0.618, 21.531], [8.116, 1.913, 21.832], [6.517, 8.526, 17.939], [6.866, 8.533, 22.419], [6.7, 0.715, 22.273], [1.192, 5.67, 21.297], [10.372, 9.225, 18.496], [8.926, 5.555, 21.142], [10.396, 3.242, 22.224], [3.353, 10.214, 26.006], [2.944, 0.76, 22.13], [3.351, 3.53, 24.48], [1.965, 7.259, 21.864], [6.85, 8.778, 24.486], [10.412, 9.622, 20.604], [5.101, 7.375, 24.0], [5.381, 9.363, 20.451], [10.352, 10.21, 26.011], [8.6, 9.897, 24.193], [3.35, 2.153, 25.953], [6.75, 3.489, 22.41], [3.757, 6.162, 22.0], [5.103, 0.864, 25.578], [4.817, 10.719, 22.007], [1.138, 2.167, 18.368], [3.351, 7.404, 25.956], [1.601, 9.897, 24.19], [1.604, 7.376, 23.999], [1.256, 0.508, 19.654], [1.601, 4.647, 24.188], [6.851, 3.53, 24.481], [8.602, 0.863, 25.579], [3.349, 4.962, 26.007], [8.599, 7.377, 24.0], [1.75, 8.485, 20.236], [5.1, 2.126, 23.997], [8.602, 6.113, 25.579], [1.604, 2.125, 23.995], [10.351, 3.529, 24.48], [6.854, 6.23, 15.234], [6.852, 4.958, 26.01], [10.368, 8.288, 22.215], [5.101, 6.114, 25.581], [8.602, 2.125, 23.996], [2.013, 9.449, 18.376], [1.602, 6.113, 25.578], [10.352, 7.4, 25.953], [1.838, 2.319, 21.865], [5.102, 4.648, 24.192], [3.606, 8.784, 22.381], [10.351, 8.779, 24.484], [5.685, 1.082, 14.598], [5.104, 9.9, 24.189], [10.351, 2.149, 25.949], [9.583, 5.877, 15.487], [3.352, 8.78, 24.483], [5.139, 4.538, 21.833], [1.602, 0.864, 25.576], [10.571, 5.642, 18.723], [5.179, 7.6, 21.745], [7.511, 2.368, 20.02], [6.851, 10.208, 26.015], [9.877, 2.839, 19.164], [10.352, 4.96, 26.008], [3.399, 3.482, 22.363], [8.162, 2.074, 18.177], [3.925, 10.143, 18.555], [10.394, 4.444, 20.497], [6.852, 2.148, 25.948], [8.602, 4.648, 24.19], [6.848, 7.399, 25.956], [9.976, 5.046, 17.141], [3.244, 2.6, 18.093], [2.967, 1.642, 14.971], [7.996, 10.565, 18.405], [11.141, 3.74, 16.877], [3.469, 7.94, 17.568], [3.568, 0.246, 12.565], [6.477, 6.093, 21.719], [7.66, 2.11, 15.968], [5.249, 5.494, 13.214], [5.685, 3.914, 15.255], [10.613, 10.361, 16.175], [6.036, 2.31, 17.838], [9.926, 1.324, 17.082], [8.656, 8.455, 20.116], [2.728, 7.478, 15.786], [4.762, 2.634, 19.006], [4.968, 4.227, 19.826], [8.058, 4.18, 14.156], [2.188, 7.803, 14.019], [9.083, 9.315, 16.351], [6.984, 2.645, 14.445], [1.683, 6.215, 16.246], [4.947, 8.633, 18.778], [4.688, 7.125, 19.697], [8.544, 8.754, 18.153], [8.159, 1.604, 13.346], [10.751, 10.758, 14.534], [1.704, 0.546, 17.125], [3.813, 9.438, 15.254], [4.012, 0.462, 14.351], [8.485, 4.172, 17.425]]}, "run_times": ["melt and quench of 2 cells with the learned potential PET-MAD, 64 runs (176 atoms): 2,266 to 5,828 s each on 4 vCPUs (AMD EPYC, Intel Xeon).", "r²SCAN relaxation, 126 runs (176 atoms): 113 to 816 s each on 16 vCPUs (AMD EPYC, Intel Xeon).", "HSE06 single point, 4 runs (176 atoms): 574 to 992 s each on 16 vCPUs (AMD EPYC, Intel Xeon).", "r²SCAN relaxation (176 atoms): 554 s on 16 vCPUs (AMD EPYC)."]}